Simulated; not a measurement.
{"formula": "CaY3In4", "space_group": "R-3m", "property": "relaxed structure and formation energy", "method": {"name": "r²SCAN", "program": "dft", "known_error": "On alloys and other crystals with few anions or none in our tests, it missed measured formation enthalpies by 0.05 eV per atom and volumes by 1.5% on average. Its competing phases and elements may have used any of our builds. Put on one zero, their energies agreed within 0.13 meV per atom in nine of ten, but about one magnetic run in fifty ended in another state."}, "notes": ["A learned potential took the relaxation's first steps, and DFT finished it. No distortion of lower symmetry was looked for, except any that an order of spins or orbitals brings, so the crystal may be unstable against one.", "The hull is built from a list of measured and predicted phases of these elements, in the same method. Most of those were relaxed by a learned potential and then loosely by DFT, which in a few left the potential's cell as it was.", "In our tests the cohesive energies of 22 transition metals missed by 0.4 eV per atom on average, and a compound carries its elements' errors in proportion.", "The states at the Fermi level are averaged over about 0.1 eV.", "A label such as Y1 counts that element's sites, in the structure's order.", "The formation energy is relative to fcc Ca, hcp Y (ferromagnetic in r²SCAN, unlike the real metal; the moments lower that metal by about 40 meV per Y atom) and tetragonal In.", "Our list of phases has no other structure of this formula, so none was compared."], "structure": {"cell": {"a": 5.331, "c": 26.16}, "sites": [["Ca", "3a", 0, 0, 0], ["Y", "3b", 0, 0, 0.5], ["Y", "6c", 0, 0, 0.2517], ["In", "6c", 0, 0, 0.1259], ["In", "6c", 0, 0, 0.376]], "relaxed_in": "r²SCAN", "before_relaxation": {"source": "a calculated one from the Alexandria database", "space_group": "R-3m", "cell": {"a": 5.343, "c": 26.264}, "sites": [["Ca", "3a", 0, 0, 0], ["Y", "3b", 0, 0, 0.5], ["Y", "6c", 0, 0, 0.2516], ["In", "6c", 0, 0, 0.1259], ["In", "6c", 0, 0, 0.3759]]}}, "values": {"formation_energy_eV_per_atom": -0.593, "energy_above_hull_meV_per_atom": 19, "cohesive_energy_eV_per_atom": 3.6, "band_gap_eV": 0.0, "states_at_fermi_level_per_eV_per_atom": 0.5, "unenhanced_sommerfeld_coefficient_mJ_per_K2_per_mol_of_atoms": 1.17, "density_g_per_cm3": 5.93, "volume_Å3_per_atom": 26.83, "magnetic_order": "none", "dimensions_of_bonding": 3, "is_polar": false, "nearest_neighbours_Å": {"Y–In": 3.24, "Ca–In": 3.27}, "neighbours": {"Ca": "8 In (6 at 3.27 and 2 at 3.29 Å) and 6 Y at 3.75 Å", "Y1": "8 In (2 at 3.24 and 6 at 3.26 Å) and 6 Y at 3.80 Å", "Y2": "8 In (3 at 3.24, 1 at 3.25 and 4 at 3.29 Å), 3 Ca at 3.75 Å and 3 Y at 3.80 Å", "In1": "7 Y (3 at 3.26 and 4 at 3.29 Å) and 1 Ca at 3.29 Å", "In2": "5 Y (4 at 3.24 and 1 at 3.25 Å) and 3 Ca at 3.27 Å"}, "shortest_distances_of_other_pairs_Å": {"In–In": 3.74}, "lowest_mixture_of_other_formulas": [{"formula": "YIn", "space_group": "Cmcm", "share_of_atoms": 0.75, "formation_energy_eV_per_atom": -0.621, "structure_is_by_analogy": true}, {"formula": "CaIn", "space_group": "I4/mmm", "share_of_atoms": 0.25, "formation_energy_eV_per_atom": -0.586, "structure_is_from": "the Materials Project"}], "energy_above_that_mixture_meV_per_atom": 19}, "notes_on_the_results": {"notes": ["The YIn in the mixture lies 17 meV per atom below a measured form, which is in space group Pm-3m (COD 1539397).", "The relaxed crystal is itself among the listed phases, one from Alexandria.", "No lower state came from starting with parallel or opposed spins."]}, "run_times": {"relaxation_and_ground_state": ["The learned potential PET-MAD, first guess at the structure, which DFT may not use (8 atoms): 13 s on 4 vCPUs (Intel Xeon).", "r²SCAN single point, 9 runs (8 atoms): from 8 s (196 k-points, light settings) to 32 s (196 k-points, spin-polarised, light settings) on 4 vCPUs (AMD EPYC), summing to 2.3 min.", "r²SCAN single point, 3 runs (16 atoms, spin-polarised, light settings): from 8 s (100 k-points) to 10 s (98 k-points) on 16 vCPUs (AMD EPYC), summing to 27 s.", "r²SCAN relaxation (8 atoms, 196 k-points, 4 steps): 8 s on 16 vCPUs (AMD EPYC).", "r²SCAN single point with band energies (8 atoms, 242 k-points, bands at 150 k-points): 13 s on 16 vCPUs (AMD EPYC).", "Together these used 23 vCPU-minutes."]}}